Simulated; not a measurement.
{"formula": "La2Pd3AgGa4", "space_group": "P-4m2", "property": "electric field gradients and quadrupole couplings", "method": {"name": "r²SCAN", "program": "our DFT code", "known_error": "In our tests on 74 crystals, 83 quadrupole couplings of various elements lay typically 10% from the measured ones, and within 25% four times in five, though small ones can be far off."}, "notes": ["The gradients are for atoms at rest. Vzz is the tensor's principal value of largest size. A coupling is the size of eQVzz/h, for the isotope's tabulated quadrupole moment Q (Stone, IAEA, INDC(NDS)-0833, 2021). A site's number counts its element's sites in the structure's order."], "caution": "Some of these results are doubtful; see the notes after them.", "values": {"sites": {"La": {"Vzz_1e21_V_per_m2": 5.09, "asymmetry": 0.02, "isotope": "139La", "quadrupole_coupling_size_MHz": 25.3, "highest_NQR_line_MHz": 5.43}, "Pd1": {"Vzz_1e21_V_per_m2": 3.48, "asymmetry": 0.0, "isotope": "105Pd", "quadrupole_coupling_size_MHz": 55.5, "highest_NQR_line_MHz": 16.6}, "Pd2": {"Vzz_1e21_V_per_m2": 0.85, "asymmetry": 0.93, "isotope": "105Pd", "quadrupole_coupling_size_MHz": 13.6, "highest_NQR_line_MHz": 3.64}, "Ag": {"Vzz_1e21_V_per_m2": 3.29, "asymmetry": 0.0}, "Ga1": {"Vzz_1e21_V_per_m2": -2.52, "asymmetry": 0.0, "Vzz_axis": "along c", "isotope": "69Ga", "quadrupole_coupling_size_MHz": 10.4, "highest_NQR_line_MHz": 5.2}, "Ga2": {"Vzz_1e21_V_per_m2": -2.55, "asymmetry": 0.0, "Vzz_axis": "along c", "isotope": "69Ga", "quadrupole_coupling_size_MHz": 10.6, "highest_NQR_line_MHz": 5.28}, "Ga3": {"Vzz_1e21_V_per_m2": -1.42, "asymmetry": 0.58, "Vzz_axis": "along c (towards a neighbouring Pd)", "isotope": "69Ga", "quadrupole_coupling_size_MHz": 5.85, "highest_NQR_line_MHz": 3.09}}}, "structure": {"cell": {"a": 4.418, "c": 10.232}, "sites": [["La", "2g", 0, 0.5, 0.2554], ["Pd", "1a", 0, 0, 0], ["Pd", "2g", 0, 0.5, 0.6258], ["Ag", "1b", 0.5, 0.5, 0], ["Ga", "1c", 0.5, 0.5, 0.5], ["Ga", "1d", 0, 0, 0.5], ["Ga", "2g", 0, 0.5, 0.869]], "relaxed_in": "r²SCAN", "starting_structure": "a calculated one from the Alexandria database"}, "ground_state": {"method": "r²SCAN", "program": "our DFT code", "energy_above_hull_meV_per_atom": 24, "magnetic_order": "none"}, "notes_on_the_results": {"notes": ["By Löwdin's projections, Ga1's p orbital along the axis of Vzz holds 0.79 electrons, and the two across it 0.71 each on average; Ga2's p orbital along the axis of Vzz holds 0.79 electrons, and the two across it 0.71 each on average; Ga3's p orbital along the axis of Vzz holds 0.80 electrons, and the two across it 0.81 each on average. These counts move charge from anions to cations, so they compare only between sites with like neighbours, and to about 0.03 electron. In our tests an imbalance of under 0.2 electron followed the gradient poorly.", "The gradient at Pd1 and Pd2 is what is left of large parts that cancel. In our repeats of gradients over 0.3 × 10²¹ V/m² that passed our other checks, our DFT code's and VASP's sizes differed by over a quarter at 3 of 36 sites of Pd and 12 of 55 of Pt.", "At La, Pd1, Pd2 and Ag, a coarser mesh of k-points may change the gradient by up to a quarter, or by 0.04 × 10²¹ V/m² where it is small.", "Where the asymmetry is near 1, Vzz's sign and axis say little."]}, "run_times": {"this_property": ["Our DFT code, r²SCAN single point with electric field gradients, 2 runs (10 atoms): 22 s (968 k-points) and 33 s (1,960 k-points) on 16 vCPUs (AMD EPYC).", "Our DFT code, r²SCAN single point (10 atoms, 432 k-points): 50 s on 4 vCPUs (AMD EPYC).", "Together these used 18 vCPU-minutes."]}}